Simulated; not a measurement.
{"formula": "YVS3", "space_group": "Pnma", "property": "effective masses", "method": {"name": "r²SCAN without spin–orbit coupling or phonons, as the bare bands' conductivity masses, averaged over each edge's carriers at 300 K", "program": "The DFT code and BoltzTraP2 26.3.1", "known_error": "We have no test on magnets, whose masses depend strongly on the functional."}, "notes": ["A carrier's mass is the harmonic mean over directions.", "The distance to the next band is the least at one k-point, among the states within 0.1 eV of the edge.", "A density-of-states mass is that of one band with both spins which would hold as many carriers.", "The moments are held in their order, which a real crystal may have lost at 300 K. Another order, even of nearly the same energy, can halve or double a heavy mass.", "Coordinates of k are in the reciprocal axes of the conventional cell.", "The remaining notes are on the crystal's structure and ground state.", "r²SCAN can choose the wrong magnetic order, or give one to a crystal that really has none."], "caution": "Some of these results are doubtful; see the notes after them.", "values": {"electron_mass_mₑ": 2.7, "electron_masses_by_direction_mₑ": {"along a": 2.0, "along b": 2.3, "along c": 5.0}, "electron_density_of_states_mass_mₑ": 2.1, "effective_density_of_conduction_states_at_300_K_per_cm3": 7.7e+19, "conduction_bottom_at": "Γ", "distance_to_the_next_conduction_band_of_its_spin_eV": 0.0, "distance_to_the_conduction_bottom_of_the_other_spin_eV": 0.84, "hole_mass_mₑ": 2.4, "hole_masses_by_direction_mₑ": {"along b": 1.4, "along c": 3.6, "along a": 4.2}, "hole_density_of_states_mass_mₑ": 6.3, "effective_density_of_valence_states_at_300_K_per_cm3": 3.9e+20, "valence_top_at": "near k = (0.15, 0.3, 0.35)", "distance_to_the_next_valence_band_of_its_spin_eV": 0.0, "distance_to_the_valence_top_of_the_other_spin_eV": 0.5}, "structure": {"cell": {"a": 6.804, "b": 9.085, "c": 6.239}, "sites": [["Y", "4c", 0.1023, 0.25, 0.4586], ["V", "4a", 0, 0, 0], ["S", "4c", 0.4697, 0.25, 0.6301], ["S", "8d", 0.1868, 0.56, 0.6747]], "relaxed_in": "r²SCAN", "starting_structure": "a calculated one from the Alexandria database"}, "ground_state": {"method": "r²SCAN", "program": "dft", "energy_above_hull_meV_per_atom": 31, "magnetic_order": "ferromagnetic"}, "notes_on_the_results": {"notes": ["HSE06 puts the valence top at Γ, so the holes' masses may differ from these.", "The gap of these bands, 0.18 eV, is well under HSE06's, 1.11, but HSE06 can overstate the gaps of such compounds, so either may be the nearer.", "The real crystal may be a metal, without these band edges.", "The remaining notes are on the crystal's structure and ground state.", "Calculated moments can open a gap as narrow as this crystal's in one that is really a metal, as r²SCAN's do in TaSe₂, though a real gap may also be wider."]}, "run_times": {"this_property": ["r²SCAN single point with band energies, 7 runs (20 atoms, 128 k-points, spin-polarised): from 20 s (bands at 1 k-point) to 68 s (bands at 320 k-points) on 16 vCPUs (AMD EPYC), summing to 5.4 min.", "BoltzTraP2, band interpolation and Boltzmann transport (20 atoms, 13 bands, 697 irreducible k-points): 24 s on 4 vCPUs (AMD EPYC).", "Together these used 89 vCPU-minutes."]}}